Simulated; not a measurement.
{"formula": "Bi6SeO12", "space_group": "R-3", "property": "self-trapping of a carrier as a small polaron", "of": {"carrier": "hole"}, "method": {"name": "r²SCAN supercell at one k-point, searched from several distortions in PBEsol, with the carrier's self-interaction avoided by taking its energy from an orbital of the distorted, neutral cell and its forces from a run with a twentieth of it, and corrected for the cell's size", "program": "VASP 6.6.1, with our DFT code for the permittivities, and pydefect 0.10.1 for the correction", "known_error": "In 34 cases in oxides and halides, of which only three were free holes, it agreed with measurement on whether a carrier traps itself."}, "notes": ["The supercell has 76 atoms, and its images lie 10.4 Å apart. In that cell, at one mean-value k-point, away from Γ, VASP relaxed five starting distortions with PBEsol, and then with r²SCAN the two lowest that stayed localised. In r²SCAN, at that k-point, the undistorted cell's highest filled orbital is 74% on O and 25% on Bi, counting only what lies within spheres about the atoms. The hole's level is the energy of the highest filled orbital of the distorted, neutral cell.", "The values leave out spin–orbit coupling.", "The remaining notes are on the crystal's structure and ground state.", "With spin–orbit coupling a gap in r²SCAN is usually too narrow, so it needn't be nearer the real one than the gap without."], "caution": "Some of these results are doubtful; see the notes after them.", "values": {"trapping_energy_eV": null}, "structure": {"cell": {"a": 10.412, "c": 9.186}, "sites": [["Bi", "18f", 0.0471, 0.2372, 0.6597], ["Se", "3a", 0, 0, 0], ["O", "18f", 0.0363, 0.161, 0.8894], ["O", "18f", 0.0399, 0.203, 0.3922]], "relaxed_in": "r²SCAN", "starting_structure": "a calculated one from the Alexandria database"}, "ground_state": {"method": "r²SCAN", "program": "our DFT code", "energy_above_hull_meV_per_atom": 103, "magnetic_order": "none"}, "notes_on_the_results": {"notes": ["The numbers below aren't settled, and the hole may not be trapped at all, since it is spread over many atoms, and bound only by the correction for the cell's size.", "The hole traps itself, and gains 0.24 eV over a free one at the valence-band top. Its level lies 0.91 eV above that edge, and the distortion costs 0.67 eV of that.", "20% of its orbital is on one Bi, with 49% in all on five O nearby. The Bi's 5 bonds to O, of 2.21 to 2.62 Å, shorten by between 0.01 and 0.18 Å.", "These energies already include pydefect's correction for the cell's small size, mostly for the ions' polarisation beyond it. It lowers the hole's energy by 0.24 eV and deepens its level by 0.48 eV, but those parts depend on the supercell, and only the totals belong to the crystal. The correction uses a high-frequency permittivity of 5.6 to 6.6 by axis, and a static permittivity of 25 to 46 by axis.", "Other starting structures left the hole on and around one Bi (one with 5 O neighbours) but with another distortion, 0.06 eV higher (too little to tell which is truly lower), or on a pair of O that were 2.70 Å apart, 0.10 eV higher in PBEsol.", "Hopping barrier: not settled, since at a hop's midpoint the carrier spreads too far for this cell to show whether it is still bound.", "The remaining notes are on the crystal's structure and ground state.", "Without spin–orbit coupling, a wide gap in r²SCAN of an oxide of Bi is typically within about 10% of the measured edge of absorption."]}, "run_times": {"this_property": ["Our DFT code, r²SCAN single point, 2 runs (19 atoms): 24 s (54 k-points) and 31 s (144 k-points) on 4 vCPUs.", "Our DFT code, r²SCAN DFPT Γ-point phonons, permittivity and Born charges with their ground state (19 atoms, 4×4×4 k-mesh, further k-points of its own for the field's response): 3.6 min on 4 vCPUs (Intel Xeon 6975P-C).", "pydefect, finite-size charge corrections, 8 runs: 3 to 7 s each on 4 vCPUs (Intel Xeon), summing to 44 s."]}}